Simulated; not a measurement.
{"formula": "Hf2SnC", "space_group": "R-3m", "property": "Bader charges", "method": {"name": "r²SCAN, with Bader's analysis of the density", "program": "our DFT code", "known_error": "In our tests on over 100 crystals, our DFT code's and VASP's mean charges of an element differed by 0.01 e in the median, and by about 0.3 e at most, in perchlorates, where our DFT code's match a calculation with all the electrons."}, "notes": ["A Bader charge is not an oxidation state: in a salt it's usually smaller, and in an alloy it also counts how the atoms share the space.", "Our own script averages the atoms' charges, and gives any maximum of the density on a bond between two like atoms of a non-metal or metalloid to those atoms.", "Electrons between the atoms, as in an electride, count as an atom's unless the density has a maximum there.", "The values leave out spin–orbit coupling."], "caution": "The crystal's structure or ground state is in some doubt; see the notes after the results.", "structure": {"cell": {"a": 3.35, "c": 21.649}, "sites": [["Hf", "6c", 0, 0, 0.222], ["Sn", "3a", 0, 0, 0], ["C", "3b", 0, 0, 0.5]], "relaxed_in": "r²SCAN", "starting_structure": "a calculated one from the Alexandria database"}, "values": {"mean_charges_e": {"Hf": 1.65, "Sn": -0.99, "C": -2.3}, "mean_basin_volumes_Å3": {"Hf": 13.8, "Sn": 28.1, "C": 14.3}}, "ground_state": {"method": "r²SCAN", "program": "our DFT code", "energy_above_hull_meV_per_atom": 65, "magnetic_order": "none"}, "notes_on_the_results": {"notes": ["The remaining notes are on the crystal's structure and ground state.", "The crystal lies 65 meV per atom above another structure of this formula, one from the Materials Project in space group P6_3/mmc."]}, "run_times": {"this_property": ["Our DFT code, r²SCAN single point with Bader charges (4 atoms, 3,200 k-points): 45 s on 4 vCPUs (Intel Xeon)."]}}